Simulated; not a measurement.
{"formula": "Yb4Mg3H14", "space_group": "P-62m", "property": "effective masses", "method": {"name": "r²SCAN without spin–orbit coupling or phonons, as the bare bands' conductivity masses, averaged over each edge's carriers at 300 K", "program": "The DFT code and BoltzTraP2 26.3.1"}, "notes": ["A carrier's mass is the harmonic mean over directions.", "The distance to the next band is the least at one k-point, among the states within 0.1 eV of the edge.", "Spin–orbit coupling on its heavy atoms can change the masses markedly.", "Values are capped at 50 mₑ. A heavier mass is only rough, and the interpolation's noise can make it far too light.", "r²SCAN puts ytterbium's filled 4f states too high, so the holes here may be theirs where a real crystal's aren't.", "Coordinates of k are in the reciprocal axes of the conventional cell.", "The remaining notes are on the crystal's structure and ground state.", "r²SCAN binds trivalent Yb too weakly, by about 0.6 eV for each Yb atom beyond its usual error, and divalent YbCl₂ by 0.4, in our tests against measurement.", "r²SCAN puts ytterbium's filled 4f states too high, so the real gap may be much wider than r²SCAN's.", "With spin–orbit coupling a gap in r²SCAN is usually too narrow, so it needn't be nearer the real one than the gap without."], "caution": "Some of these results are doubtful; see the notes after them.", "values": {"electron_mass_mₑ": 0.91, "electron_masses_by_direction_mₑ": {"in the ab plane": 1.3, "along c": 0.58}, "electron_density_of_states_mass_mₑ": 3.0, "effective_density_of_conduction_states_at_300_K_per_cm3": 1.3e+20, "conduction_bottom_at": "near k = (0.39, 0.23, 0.5)", "distance_to_the_next_conduction_band_eV": 0.0, "hole_mass_mₑ": "over 50", "hole_masses_by_direction_mₑ": {"in the ab plane": "over 50", "along c": "over 50"}, "hole_density_of_states_mass_mₑ": "over 50", "valence_top_at": "L", "distance_to_the_next_valence_band_eV": 0.0}, "structure": {"cell": {"a": 6.115, "c": 6.712}, "sites": [["Yb", "2c", "1/3", "2/3", 0], ["Yb", "2e", 0, 0, 0.2339], ["Mg", "3g", 0.4383, 0, 0.5], ["H", "2d", "1/3", "2/3", 0.5], ["H", "3f", 0.7367, 0, 0], ["H", "3g", 0.7739, 0, 0.5], ["H", "6i", 0.382, 0, 0.2163]], "relaxed_in": "r²SCAN", "starting_structure": "a calculated one from the Materials Project"}, "ground_state": {"method": "r²SCAN", "program": "dft", "energy_above_hull_meV_per_atom": 14, "magnetic_order": "none"}, "notes_on_the_results": {"notes": ["The valence band comes within 0.02 eV of its top at a point near k = (0.39, 0.23, 0.5) too.", "Holes, whose edge lies at L: 94 mₑ in the ab plane and 130 along c, with a harmonic mean of 100. Their band comes within 0.02 eV of that edge at a point near k = (0.39, 0.23, 0.5), where the gap counts as direct. Their density-of-states mass, with all bands and valleys, is 69 mₑ. At the edge's own wavevector, the next band lies 0.02 eV lower. Among the states within 0.1 eV of the edge, that vertical distance falls to zero.", "The gap of these bands, 0.74 eV, is well under HSE06's, 2.37, so their edges may be other states than the real ones, or have other shapes."], "on_the_method": {"known_error": "We have no test on bands as narrow as its holes', whose masses depend strongly on the functional, and whose real carriers often hop as small polarons."}}, "run_times": {"this_property": ["r²SCAN single point with band energies, 3 runs (21 atoms, 5×5×5 k-mesh): from 17 s (bands at 7 k-points) to 26 s (bands at 32 k-points) on 4 vCPUs (AMD EPYC), summing to 62 s.", "r²SCAN single point with band energies, 4 runs (21 atoms, 5×5×5 k-mesh): from 19 s (bands at 135 k-points) to 34 s (bands at 320 k-points) on 16 vCPUs (AMD EPYC), summing to 1.8 min.", "BoltzTraP2, band interpolation and Boltzmann transport (21 atoms, 31 bands, 376 irreducible k-points): 45 s on 4 vCPUs (AMD EPYC).", "Together these used 35 vCPU-minutes."]}}